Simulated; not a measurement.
{"formula": "Mg5CdS6", "space_group": "C2/m", "property": "refractive index and optical absorption", "method": {"name": "r²SCAN by independent particles, moved to HSE06's gap, without excitons, local fields, phonons or spin–orbit coupling", "program": "dft", "known_error": "In our tests on 54 crystals with direct gaps over 1.2 eV, it missed the refractive index measured below the gap by 3% on average, while Abbe numbers were about a quarter too high, and absorption near the edge was often only half the measured."}, "notes": ["The onsets share the error of HSE06's gap. In our tests on 150 semiconductors to which it gave 1 to 4 eV, HSE06 missed the measured gap by 0.3 eV on average, and was up to about 1 eV too narrow in ionic ones.", "Coordinates of k are in the reciprocal axes of the conventional cell.", "The remaining notes are on the crystal's structure and ground state.", "The gap in r²SCAN is typically 20 to 30% too narrow, by our tests."], "structure": {"cell": {"a": 6.436, "b": 11.142, "c": 6.434, "beta": 109.55}, "sites": [["Mg", "2a", 0, 0, 0], ["Mg", "4g", 0, 0.3348, 0], ["Mg", "4h", 0, 0.1674, 0.5], ["Cd", "2d", 0, 0.5, 0.5], ["S", "4i", 0.244, 0, 0.7563], ["S", "8j", 0.2449, 0.1704, 0.2468]], "relaxed_in": "r²SCAN", "starting_structure": "a calculated one from the Alexandria database"}, "values": {"refractive_index_at_long_wavelengths": 2.3, "electronic_permittivity": 5.28, "refractive_index_at_589_nm": 2.38, "birefringence_at_long_wavelengths": 0.003, "birefringence_at_589_nm": 0.004, "abbe_number": 22, "onset_of_direct_absorption_at_1_per_μm_eV": 4.18, "onset_above_band_gap_eV": 1.12, "onset_of_direct_absorption_at_10_per_μm_eV": 5.0, "direct_absorption_at_589_nm_per_μm": 0, "efficiency_of_an_ideal_solar_cell_0.5_μm_thick_by_direct_absorption_percent": 0.1}, "ground_state": {"method": "r²SCAN", "program": "dft", "energy_above_hull_meV_per_atom": 26, "magnetic_order": "none"}, "notes_on_the_results": {"notes": ["Every transition is moved up by 0.41 eV, which makes the least direct gap 3.08 eV, as in HSE06. That is also its band gap, to within 0.02 eV.", "The transition across r²SCAN's least direct gap, at the zone-boundary point k = (0, 1, 0), is forbidden or nearly so: its Kane energy 2|p|²/m is under 0.01 eV. The first transition at that point whose mean Kane energy is 1 eV or more lies 1.93 eV higher.", "Direct absorption that is under 1 per μm, but can still matter in a thick piece, begins at the least direct gap of 3.08 eV.", "Some polarisation reaches 1 per μm at 4.11 eV, and at 4.20 eV all of them do, a spread of 0.09 eV. The first polarisation lies at 49° from c and the last along b, 90° apart.", "Up to 10 eV, the mean ε₂, smoothed, has a peak of 14 at 6.9 eV.", "Sunlight (AM1.5G) offers 1.5 mA/cm² above the band gap of 3.06 eV, of which a film 500 nm thick on a mirror, with no reflection at its front, absorbs 0.0. With only the radiative loss of a perfect absorber with that gap, a film's efficiency would be 0.1%."]}, "run_times": {"this_property": ["HSE06 single point with band energies (12 atoms, 36 k-points, bands at 2 k-points): 28 s on 16 vCPUs (AMD EPYC).", "r²SCAN single point with independent-particle optics, 2 runs (12 atoms, 84 k-points): 14 s (1 k-point for the optics, 22 empty bands) and 5.0 min (44 empty bands) on 4 vCPUs (AMD EPYC).", "Together these used 28 vCPU-minutes."]}}